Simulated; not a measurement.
{"step": "(MeCp)* → cyclo[C(CH3)CHCCHCH]* + H*", "abbreviations": {"MeCp": "methylcyclopentadienyl, C6H7"}, "face": "D0₂₃-ZrAl₃(110)", "about": "Part of a network of reactions for the thermal atomic layer deposition of ZrAl3 on itself. The slab was cut from the crystal at rev-vdW-DF2's lattice (a = 4.007, c = 17.296 Å), and is 8.6 Å thick, with its lowest 57% of atoms held and Al outermost. In rev-vdW-DF2 it had the lowest surface energy of 26 endings of 5 low-index faces that aren't polar, each in its smallest cell, at chemical potentials midway between those of the film's equilibria with its two neighbouring solids. In rev-vdW-DF2's tests of this slab with Cl, CO and an adatom, a finer k-mesh than the energies' moved an energy of adsorption by up to 0.03 eV (1.9%), a wider cell (where the site was the same) by 0.01 eV (0.7%), and more held layers by 0.05 eV (3.6%), where the percentages are of those energies' mean size. The film is taken to be this form of the crystal, though it may grow in another, or be amorphous.", "method": "Plane-wave PAW DFT in our DFT code. rev-vdW-DF2 made the structures and vibrations, from starts that learned potentials proposed, and r²SCAN+rVV10, optB88-vdW and RPBE are single points on those structures. optB88-vdW is close kin to rev-vdW-DF2, so their agreement shows little, and RPBE has no dispersion, so it binds large fragments too weakly. A star marks what is adsorbed. Each fragment is alone in its cell on a clean face, where a film that grows is crowded and rough. Energies are electronic, with no zero-point energy unless they say so. The slab is Al66Zr18, with its lowest 48 atoms held, in a cell of 1.47 nm² by 27.5 Å, with a dipole correction. Its k-mesh is 2×2 shifted for structures and 3×3 shifted for energies, which are extrapolated from a Gaussian smearing of 0.2 eV. Each energy had a search for lower electronic states. rev-vdW-DF2's also tested for a magnet, and the other methods have spin only where it found one. Wavenumbers are with the slab held still, so by the reduced mass the stretch of a bond to one of its atoms is too low, by up to about half where that atom is much the lighter. Reactants and products are each at their lowest found, and apart, from runs that aren't among those timed here. Atoms count as bonded within 1.22 times the sum of their covalent radii plus 0.1 Å, and hollows of different stacking aren't told apart.", "search": "The learned potential PET-MAD began 18 scans and 40 guesses with the bonds half made, and refined the lowest, which it also tried at 24 other places. Another learned potential climbed from 32 copies of the lowest tops. DFT tried 4 of the lowest paths, and a lower one may exist. Moves between sites and conformers are taken to be faster than the step. One calculator jumped between all these structures, which is the likely cause of any warning on its trajectory's energy.", "known_errors": ["Against 15 barriers of small molecules on Ru, Rh, Ir and NiAl, derived from measurements (three are those of functionals that match molecular beams, one of them RPBE), the mean absolute error was 0.41 eV (46% of the mean size) in rev-vdW-DF2, 0.50 (55%) in r²SCAN+rVV10, 0.35 (39%) in optB88-vdW and 0.16 (18%) in RPBE. On average rev-vdW-DF2 put the 7 from the gas 0.56 eV (77%) too low, the 5 splittings on the surface 0.29 eV (31%) too low and the 3 recombinations 0.28 eV (22%) too high. In rev-vdW-DF2, 29 differences between them of over 0.2 eV (0.87 on average) were 58% off, and 86% had the right sign. So rev-vdW-DF2 missed our pass mark (0.2 eV and 25%, with differences under 50% off and 85% right in sign). RPBE met it. Trends between faces are barely tested. No measured case had a halogen, a precursor or a large ligand, or was on Mo or a silicide.", "A random 162 steps were searched again on PET-MAD alone, about three times as hard and from another seed. In rev-vdW-DF2 its top was over 0.1 eV lower (about 14% of a typical barrier) in 24, and that much higher in 11. Only 10 of the lower ones were converged saddles that lead to the products, and those were at most 0.5 eV lower.", "As a test of the program alone, VASP made r²SCAN+rVV10 single points on the same structures for 1099 steps of smaller fragments without spin. Its barriers differed from our DFT code's by a mean 0.004 eV (0.6% of their mean size), and by at most 0.03."], "outcome": "The top is a saddle that was converged on DFT's forces, with a negative curvature along its mode. DFT relaxations from its two sides gave the structures before and after it. Those could stop at 0.05 eV/Å, so either may be a shelf and no true minimum.", "top_above_the_reactants_eV": {"rev-vdW-DF2": 1.25, "r²SCAN+rVV10": 1.31, "optB88-vdW": 1.35, "RPBE": 1.37, "range": "0.12 eV, 9% of their mean size (0.10 eV without RPBE)"}, "reaction_energy_eV": {"rev-vdW-DF2": 0.31, "r²SCAN+rVV10": 0.33, "optB88-vdW": 0.29, "RPBE": 0.29, "range": "0.04 eV, 13% of their mean size (0.04 eV without RPBE)", "signs": "agree"}, "rates": {"about": "By transition-state theory, at kT/h over the highest in free energy of the top and the two sides, with no tunnelling, diffusion or count of equivalent paths. Where two fragments meet, a constant is per site, and is to be multiplied by both coverages. The adsorbate's atoms vibrate harmonically on a rigid slab, with imaginary modes and those under 50 cm⁻¹ raised to that, which understates the entropy of what is loosely bound.", "°C": [200, 300, 400], "forward": {"rev-vdW-DF2_zero_point_change_to_the_top_eV": -0.21, "rev-vdW-DF2_prefactor_over_the_top_at_300_°C_per_s": "2.7e+12", "log10_rate_constant_per_s": {"rev-vdW-DF2": [1.3, 3.3, 4.7], "r²SCAN+rVV10": [0.6, 2.7, 4.2], "optB88-vdW": [0.2, 2.4, 4.0], "RPBE": [0.0, 2.2, 3.8], "range": [1.3, 1.1, 0.9], "range_without_RPBE": [1.1, 0.9, 0.7]}}, "backward": {"rev-vdW-DF2_zero_point_change_to_the_top_eV": -0.07, "rev-vdW-DF2_prefactor_over_the_top_at_300_°C_per_s": "3.8e+12", "log10_rate_constant_per_s": {"rev-vdW-DF2": [3.3, 4.9, 6.1], "r²SCAN+rVV10": [2.8, 4.5, 5.8], "optB88-vdW": [2.0, 3.9, 5.2], "RPBE": [1.7, 3.7, 5.1], "range": [1.6, 1.2, 1.0], "range_without_RPBE": [1.3, 1.0, 0.9]}}}, "in_rev-vdW-DF2": {"apart": {"(MeCp)*": "C to 1 Al (×2)", "cyclo[C(CH3)CHCCHCH]*": "C to 1 Al; C to 2 Al", "H*": "H to 2 Al"}, "along_the_path": {"before": {"eV_against_the_top_on_the_structures_mesh": -1.14, "parting_C10–H11_Å": 1.09, "bonded": "C to 1 Al (×2)"}, "top": {"eV_against_the_top_on_the_structures_mesh": 0.0, "parting_C10–H11_Å": 1.68, "bonded": "C to 1 Al (×2); C to 2 Al and 1 Zr; H to 1 Zr"}, "after": {"eV_against_the_top_on_the_structures_mesh": -0.23, "parting_C10–H11_Å": 2.41, "bonded": "C to 1 Al (×2); C to 2 Al and 1 Zr; H to 2 Al and 1 Zr"}}, "at_the_top": {"bonds_to_the_slab_Å": {"C8–Al(s)": [2.18], "C10–Al(s)": [2.35, 2.38], "C10–Zr(s)": [2.46], "H11–Zr(s)": [2.03], "C12–Al(s)": [2.15]}, "own_bonds_Å": {"C1–C5": 1.49, "C5–C6": 1.38, "C6–C8": 1.44, "C8–C10": 1.45, "C5–C12": 1.45, "C10–C12": 1.46}, "bader_charge_e": -1.89, "bader_charges_e": {"C1": 0.04, "C5": -0.02, "C6": -0.05, "C8": -0.4, "C10": -0.62, "C12": -0.44}, "work_function_eV": {"clean": 4.21, "with_it": 3.94}, "d_band_centre_of_the_bonded_atoms_when_clean_eV": 1.24, "largest_move_of_a_slab_atom_Å": 0.15, "wavenumbers_cm-1": "963i 58 74 109 137 151 193 270 336 341 444 587 622 623 667 713 798 819 941 961 974 1017 1020 1115 1178 1232 1246 1288 1341 1366 1429 1438 1515 2928 2971 3022 3039 3054 3110", "structure_Å": "C1 0.00 0.00 4.13; H2 -0.06 1.06 4.44; H3 1.03 -0.17 3.78; H4 -0.16 -0.62 5.03; C5 -1.00 -0.32 3.07; C6 -1.97 -1.29 3.08; H7 -2.16 -1.99 3.90; C8 -2.72 -1.23 1.85; H9 -3.73 -1.64 1.73; C10 -2.21 -0.15 1.02; H11 -3.32 0.95 0.41; C12 -1.10 0.39 1.81; H13 -0.77 1.43 1.69; Al(s) -2.02 -2.29 0.08; Zr(s) -2.61 0.26 -1.37; Al(s) -0.02 -0.28 0.08"}}, "run_times": ["a search for a fragment's poses with the learned potential PET-MAD (97 atoms): 959 s on 16 vCPUs (AMD EPYC).", "a search for a step's saddles with the learned potential PET-MAD (97 atoms): 1,965 s on 16 vCPUs (Intel Xeon).", "rev-vdW-DF2 search for a saddle and its ends in our DFT code, with the learned potential PET-MAD choosing the steps, 2 runs (97 atoms): 364 to 698 s each on 16 vCPUs (AMD EPYC).", "rev-vdW-DF2 relaxation of a slab in our DFT code (84 atoms): 34 s on 16 vCPUs (Intel Xeon).", "rev-vdW-DF2 single point on a slab in our DFT code, with a search for lower electronic states, 3 runs (84 to 97 atoms): 20 to 343 s each on 16 vCPUs (AMD EPYC, Intel Xeon).", "r²SCAN+rVV10 single point on a slab in our DFT code, with a search for lower electronic states, 2 runs (84 to 97 atoms): 107 to 112 s each on 16 vCPUs (AMD EPYC).", "optB88-vdW single point on a slab in our DFT code, with a search for lower electronic states, 2 runs (84 to 97 atoms): 49 to 71 s each on 16 vCPUs (AMD EPYC).", "RPBE single point on a slab in our DFT code, with a search for lower electronic states, 2 runs (84 to 97 atoms): 30 to 72 s each on 16 vCPUs (AMD EPYC, Intel Xeon).", "searches for saddles and their ends with a learned potential, and not DFT (97 atoms): 26 s on one shared H100.", "rev-vdW-DF2 force constants of an adsorbate by finite differences in our DFT code, 3 runs (97 atoms): 290 to 895 s each on 16 vCPUs (AMD EPYC, Intel Xeon)."]}